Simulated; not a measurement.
{"formula": "CsIn2Bi2", "space_group": "I4/mmm", "property": "plasma frequency and Fermi velocity", "method": {"name": "r²SCAN+rVV10", "program": "The DFT code and BoltzTraP2 26.3.1", "known_error": "In our tests on 28 metals, its plasma frequencies missed the measured ones by 13% in the median and were mostly too high, most of all in the magnets Fe and FeSn, at 1.7 and 2.6 times the measured."}, "notes": ["BoltzTraP2 interpolated the bands from 1724 irreducible k-points. The sums over the Fermi surface are at 300 K, without spin–orbit coupling. The plasma frequency is Drude's, unscreened. All electrons are taken to have one mean free path λ, which isn't calculated. Correlations that make electrons heavier are left out."], "values": {"plasma_frequency_eV": 3.45, "rms_fermi_velocity_1e5_m_per_s": 10.2, "resistivity_times_mean_free_path_1e-16_ohm_m2": 43.1, "lowest_plasma_frequency_eV": 0.97, "highest_plasma_frequency_eV": 4.17, "resistivity_times_mean_free_path_along_best_axis_1e-16_ohm_m2": 29.6, "resistivity_times_mean_free_path_along_worst_axis_1e-16_ohm_m2": 466}, "structure": {"cell": {"a": 5.036, "c": 14.981}, "sites": [["Cs", "2a", 0, 0, 0], ["In", "4d", 0, 0.5, 0.25], ["Bi", "4e", 0, 0, 0.3657]], "relaxed_in": "r²SCAN+rVV10", "starting_structure": "a calculated one from the Alexandria database"}, "ground_state": {"method": "r²SCAN+rVV10", "program": "dft", "energy_above_hull_meV_per_atom": 0, "magnetic_order": "none"}, "notes_on_the_results": {"notes": ["The plasma frequency is 4.17 eV in the ab plane and 0.97 along c, with a root mean square of 3.45. On their own k-mesh, these sums have 0.17 states per eV and atom at the Fermi level.", "The resistivity times λ is 29.6 × 10⁻¹⁶ Ω m² in the ab plane and 466 along c, with a harmonic mean of 43.1."]}, "run_times": {"this_property": ["r²SCAN+rVV10 single point with band energies, 2 runs (5 atoms, 243 k-points): 12 s (bands at 46 k-points) and 25 s (bands at 108 k-points) on 4 vCPUs (Intel Xeon).", "r²SCAN+rVV10 single point with band energies, 7 runs (5 atoms, 243 k-points): from 6 s (bands at 712 k-points) to 34 s (bands at 1,724 k-points) on 16 vCPUs, summing to 1.8 min.", "BoltzTraP2, band interpolation and Boltzmann transport, 5 runs (5 atoms): from 5 s (2 bands, 46 irreducible k-points) to 18 s (3 bands, 1,724 irreducible k-points) on 4 vCPUs (AMD EPYC), summing to 48 s.", "Together these used 34 vCPU-minutes."]}}